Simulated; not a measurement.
{"formula": "RbHg2ScF8", "space_group": "P-1", "property": "spin–orbit splittings at the band edges", "method": {"name": "r²SCAN with spin–orbit coupling", "program": "dft", "known_error": "In our tests on 11 semiconductors with no atom heavier than tellurium, r²SCAN's split-off energies were typically 5% under the measured ones (in Carrier and Wei, arXiv:cond-mat/0403409), while its gaps are usually too narrow, and its spin splittings have had only one test against measurement (Sakano et al., arXiv:1205.3005)."}, "notes": ["The bands, and so the gap, were made self-consistent with spin–orbit coupling, with no atom moved.", "The crystal has an inversion, which with time reversal keeps every level twofold, so no band's spins are split.", "Coordinates of k are in the reciprocal axes of the conventional cell.", "The remaining notes are on the crystal's structure and ground state.", "The gap of a halide in r²SCAN is typically 25 to 35% too narrow, by our tests.", "With spin–orbit coupling a gap in r²SCAN is usually too narrow, so it needn't be nearer the real one than the gap without."], "values": {"r²SCAN_gap_without_the_coupling_eV": 3.05, "r²SCAN_gap_with_the_coupling_eV": 2.95, "valence_top_at": "zone-boundary point k = (0.5, 0, 0)", "conduction_bottom_at": "Γ", "valence_spin_splitting_meV": 0, "valence_spin_splitting_coefficient_α_eV_Å": 0, "conduction_spin_splitting_meV": 0, "conduction_spin_splitting_coefficient_α_eV_Å": 0}, "structure": {"cell": {"a": 4.9, "b": 5.446, "c": 7.705, "alpha": 80.17, "beta": 85.1, "gamma": 87.87}, "sites": [["Rb", "1a", 0, 0, 0], ["Hg", "2i", 0.4544, 0.4664, 0.2463], ["Sc", "1b", 0, 0, 0.5], ["F", "2i", 0.1153, 0.7483, 0.7081], ["F", "2i", 0.1786, 0.8025, 0.3257], ["F", "2i", 0.3325, 0.2283, 0.4875], ["F", "2i", 0.4597, 0.2683, 0.9841]], "relaxed_in": "r²SCAN", "starting_structure": "a calculated one from the Alexandria database"}, "ground_state": {"method": "r²SCAN", "program": "dft", "energy_above_hull_meV_per_atom": 77, "magnetic_order": "none"}, "notes_on_the_results": {"notes": ["Without the coupling, neither edge is a threefold level that lies clear of the other bands, so no split-off energy is given."]}, "run_times": {"this_property": ["r²SCAN+SOC single point with band energies (12 atoms, 60 k-points, with a search for the band edges over many further k-points): 8 s on 16 vCPUs (AMD EPYC)."]}}